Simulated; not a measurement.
{"formula": "RbLi2BiI6", "space_group": "R-3", "property": "Bader charges", "method": {"name": "r²SCAN+rVV10, with Bader's analysis of the density", "program": "our DFT code", "known_error": "In our tests on over 100 crystals, our DFT code's and VASP's mean charges of an element differed by 0.01 e in the median, and by about 0.3 e at most, in perchlorates, where our DFT code's match a calculation with all the electrons."}, "notes": ["A Bader charge is not an oxidation state: in a salt it's usually smaller, and in an alloy it also counts how the atoms share the space.", "Our own script averages the atoms' charges, and gives any maximum of the density on a bond between two like atoms of a non-metal or metalloid to those atoms.", "The values leave out spin–orbit coupling.", "The remaining notes are on the crystal's structure and ground state.", "Without spin–orbit coupling, the gap in r²SCAN+rVV10 of a compound of Pb, Bi or Po can be far wider than the real one, as it is in PbTe and Bi₂Te₃.", "With spin–orbit coupling a gap in r²SCAN+rVV10 is usually too narrow, so it needn't be nearer the real one than the gap without."], "structure": {"cell": {"a": 7.497, "c": 25.931}, "sites": [["Rb", "3a", 0, 0, 0], ["Li", "6c", 0, 0, 0.1671], ["Bi", "3b", 0, 0, 0.5], ["I", "18f", 0.0077, 0.3439, 0.4336]], "relaxed_in": "r²SCAN+rVV10", "starting_structure": "a calculated one from the Alexandria database"}, "values": {"mean_charges_e": {"Rb": 0.84, "Li": 0.91, "Bi": 1.22, "I": -0.65}, "mean_basin_volumes_Å3": {"Rb": 30.0, "Li": 4.3, "Bi": 24.1, "I": 51.6}}, "ground_state": {"method": "r²SCAN+rVV10", "program": "our DFT code", "energy_above_hull_meV_per_atom": 29, "magnetic_order": "none"}, "notes_on_the_results": {"notes": ["The basins leave out 12% of the cell, where the density is under 0.001 electrons per bohr³."]}, "run_times": {"this_property": ["Our DFT code, r²SCAN+rVV10 single point with Bader charges (10 atoms, 100 k-points): 41 s on 4 vCPUs (Intel Xeon)."]}}